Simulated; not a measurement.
{"formula": "MgCdIn2Cl6", "space_group": "P4mm", "property": "Bader charges", "method": {"name": "r²SCAN+rVV10, with Bader's analysis of the density", "program": "our DFT code", "known_error": "In our tests on over 100 crystals, our DFT code's and VASP's mean charges of an element differed by 0.01 e in the median, and by about 0.3 e at most, in perchlorates, where our DFT code's match a calculation with all the electrons."}, "notes": ["Sites are numbered by element in the order of the structure's list, and are given only where an element's atoms differ by 0.05 e or more.", "A Bader charge is not an oxidation state: in a salt it's usually smaller, and in an alloy it also counts how the atoms share the space.", "Our own script averages the atoms' charges, and gives any maximum of the density on a bond between two like atoms of a non-metal or metalloid to those atoms.", "The remaining notes are on the crystal's structure and ground state.", "The gap of a halide in r²SCAN+rVV10 is typically 25 to 35% too narrow, by our tests."], "caution": "The crystal's structure or ground state is in some doubt; see the notes after the results.", "values": {"mean_charges_e": {"Mg": 1.75, "Cd": 1.25, "In": 0.83, "Cl": -0.78}, "charges_of_unlike_sites_e": {"Cl1": -0.86, "Cl2": -0.69, "Cl3": -0.78}, "mean_basin_volumes_Å3": {"Mg": 5.4, "Cd": 14.8, "In": 31.6, "Cl": 29.2}}, "structure": {"cell": {"a": 7.143, "c": 5.076}, "sites": [["Mg", "1a", 0, 0, 0], ["Cd", "1b", 0.5, 0.5, 0.0028], ["In", "2c", 0.5, 0, 0.5641], ["Cl", "1a", 0, 0, 0.4874], ["Cl", "1b", 0.5, 0.5, 0.496], ["Cl", "4d", 0.2434, 0.2434, 0.9727]], "relaxed_in": "r²SCAN+rVV10", "starting_structure": "a calculated one from the Alexandria database"}, "ground_state": {"method": "r²SCAN+rVV10", "program": "our DFT code", "energy_above_hull_meV_per_atom": 44, "magnetic_order": "none"}, "notes_on_the_results": {"notes": ["The remaining notes are on the crystal's structure and ground state.", "The crystal's relaxation moved far from the starting structure."]}, "run_times": {"this_property": ["Our DFT code, r²SCAN+rVV10 single point with Bader charges (10 atoms, 144 k-points): 34 s on 4 vCPUs (Intel Xeon)."]}}